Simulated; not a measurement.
{"formula": "Y3Cu2In", "space_group": "P4/mmm", "property": "orbital make-up of the electronic states", "method": {"name": "r²SCAN, with Löwdin's projections of the states", "program": "our DFT code", "known_error": "In our tests on 61 crystals, our DFT code and VASP agreed within 0.05 eV on a centre and 1 point on a share nine times in ten, but another choice of orbitals often changes a share by 10 to 60% of itself, and typically moves a centre by 0.1 eV, or by 0.3 for an early metal's d and 0.7 for a metal's p."}, "notes": ["Our DFT code projects the states on free atoms' orbitals, made orthogonal by Löwdin's method, and our own script averages over energy, so counts and shares are approximate.", "A shell's centre is the mean energy of the middle 80% of its filled states, over all its element's atoms, and its marks are the means around their 10% and 90% points. Its count includes its share of the bonds, so a formally empty shell has one too.", "Energies are from the Fermi level, and states are counted down to −12 eV, or −17 for Y 4d, In 5s and In 5p. A shell may have gaps between its marks, so its centre is a mean and needn't be a level. Weight in a distant band can pull a mark far out, and the centre too.", "Densities of states are of both spins, and are converged to about 5%, except beside narrow peaks and in dips. Those at the Fermi level are averaged over about 0.1 eV, so beside a steep edge they take in its tail.", "The rest of the states lies in shells that aren't named, such as most elements' outer s, or in no orbital, as between the atoms. Most metals' empty p shells aren't projected on, so their neighbours' counts and shares take in part of that weight.", "The d shell of Y is wide enough to take in part of the neighbours' states, so its weight in the filled states and at the Fermi level can be too high.", "These states are calculated without spin–orbit coupling, which would split In 5p."], "values": {"filled_shells": {"Y 4d": {"electrons_per_atom": 2.2, "centre_eV": -1.99, "lower_mark_eV": -4.4, "upper_mark_eV": -0.3}, "Cu 3d": {"electrons_per_atom": 9.7, "centre_eV": -3.18, "lower_mark_eV": -3.5, "upper_mark_eV": -2.7}, "In 5s": {"electrons_per_atom": 1.1, "centre_eV": -5.81, "lower_mark_eV": -7.5, "upper_mark_eV": -3.2}, "In 5p": {"electrons_per_atom": 2.3, "centre_eV": -2.13, "lower_mark_eV": -5.3, "upper_mark_eV": -0.6}}, "states_at_the_fermi_level_per_eV_per_atom": 0.63, "mean_states_per_eV_per_atom_in_ranges_from_the_fermi_level": {"−1.5 to 0 eV": 0.61, "−0.3 to 0 eV": 0.58, "0 to 0.3 eV": 0.73, "0 to 1.5 eV": 0.76}, "shares_at_the_fermi_level_percent": {"Y 4d": 67, "In 5p": 9, "Cu 3d": 6, "In 5s": 1, "the rest": 18}, "states_at_the_fermi_level_per_eV_per_atom_of_its_element": {"Y 4d": 0.85, "Cu 3d": 0.11, "In 5s": 0.026, "In 5p": 0.34}}, "structure": {"cell": {"a": 3.505, "c": 11.089}, "sites": [["Y", "1a", 0, 0, 0], ["Y", "2g", 0, 0, 0.308], ["Cu", "2h", 0.5, 0.5, 0.1561], ["In", "1d", 0.5, 0.5, 0.5]], "relaxed_in": "r²SCAN", "starting_structure": "a calculated one from the Alexandria database"}, "ground_state": {"method": "r²SCAN", "program": "our DFT code", "energy_above_hull_meV_per_atom": 43, "magnetic_order": "none"}, "notes_on_the_results": {"notes": ["Within 1.5 eV of the Fermi level the density of states, per eV and atom and averaged over about 0.1 eV, is highest (1.15) at the upper end of that range. Within 1.5 eV of the Fermi level it is lowest (0.30) at +0.90 eV."]}, "run_times": {"this_property": ["Our DFT code, r²SCAN single point with density of states (6 atoms, 400 k-points, 2,166-point k-mesh for the density of states): 43 s on 4 vCPUs (AMD EPYC)."]}}